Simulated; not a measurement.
{"formula": "Tl2TeCl6", "space_group": "Fm-3m", "property": "Seebeck coefficient against doping and temperature", "of": {"carriers": "electrons"}, "method": {"name": "Boltzmann equation at a constant relaxation time, on r²SCAN's bands with spin–orbit coupling and without rVV10", "program": "The DFT code and BoltzTraP2 26.3.1", "known_error": "In our only tests with gaps over 1 eV in r²SCAN, on three oxides and TiCoSb, whose gaps reach 2.2 eV, it fell short of all 14 measured coefficients, typically by a third."}, "notes": ["BoltzTraP2 interpolated the bands from 72 k-points that symmetry leaves distinct, and misses further points near the edges by about 1 meV.", "Each mass is that of one parabolic band with as many electrons and the same conductivity or Seebeck coefficient.", "While one sign of carrier conducts, the coefficient depends on how the relaxation time changes with energy, and not on its length. The second set of values has scattering in proportion to the density of states, which in doped crystals missed measurements by more, nearly always falling short, and sometimes had the wrong sign.", "The highest power factor is sought among the dopings of 10¹⁷ to 10²¹ per cm³ that give the coefficient the carriers' own sign, and leave the Fermi level within 0.5 eV of the gap.", "Doping only moves the Fermi level in the static crystal's bands, which is crude at 10²¹ per cm³. Phonon drag and polarons are left out, and whether the crystal can be so doped or so heated isn't calculated.", "The remaining notes are on the crystal's structure and ground state.", "Without spin–orbit coupling, the gap in r²SCAN+rVV10 of a halide of Tl or Pb is typically about 10% too narrow."], "structure": {"cell": {"a": 10.003}, "sites": [["Tl", "8c", 0.25, 0.25, 0.25], ["Te", "4a", 0, 0, 0], ["Cl", "24e", 0.2537, 0, 0]], "relaxed_in": "r²SCAN+rVV10", "starting_structure": "a measured one from the Crystallography Open Database"}, "values": {"net_doping_per_cm3": [1e+18, 1e+19, 1e+20, 1e+21], "seebeck_coefficient_microvolt_per_K": {"300 K": [-560, -364, -179, -57], "600 K": [-657, -459, -266, -95], "900 K": [-703, -504, -308, -118]}, "seebeck_coefficient_with_scattering_by_density_of_states_microvolt_per_K": {"300 K": [-498, -302, -121, -3], "600 K": [-588, -391, -197, -43], "900 K": [-644, -445, -250, -75]}, "conductivity_over_relaxation_time_1e18_per_ohm_m_s": {"300 K": [0.043, 0.43, 4.1, 28], "600 K": [0.034, 0.34, 3.2, 24], "900 K": [0.026, 0.26, 2.5, 20]}, "fermi_level_above_the_conduction_band_bottom_eV": {"300 K": [-0.1, -0.04, 0.03, 0.16], "600 K": [-0.27, -0.15, -0.03, 0.14], "900 K": [-0.47, -0.29, -0.11, 0.11]}, "conductivity_mass_in_electron_masses": {"300 K": [0.65, 0.66, 0.68, 1.0], "600 K": [0.84, 0.84, 0.87, 1.2], "900 K": [1.1, 1.1, 1.1, 1.4]}, "seebeck_mass_in_electron_masses": {"300 K": [1.7, 1.7, 1.7, 1.9], "600 K": [1.8, 1.8, 1.8, 1.7], "900 K": [1.7, 1.7, 1.7, 1.5]}, "highest_power_factor_over_relaxation_time_1e10_W_per_m_K2_s": {"300 K": 14, "600 K": 29, "900 K": 34}, "doping_at_that_power_factor_per_cm3": {"300 K": 2e+20, "600 K": 4e+20, "900 K": 4e+20}, "seebeck_coefficient_at_that_power_factor_microvolt_per_K": {"300 K": -136, "600 K": -167, "900 K": -186}, "gap_of_these_bands_eV": 2.51}, "ground_state": {"method": "r²SCAN+rVV10", "program": "dft", "energy_above_hull_meV_per_atom": 0, "magnetic_order": "none"}, "notes_on_the_results": {"notes": ["The bands have a gap of 2.51 eV, against a gap of 2.61 eV without spin–orbit coupling.", "Within 0.3 eV of their bottom, the conduction bands have minima at L (4 valleys) and at Γ (one valley, 0.12 eV higher). Valleys with a barrier of under 15 meV between them count as one."]}, "run_times": {"this_property": ["r²SCAN single point, 2 runs (9 atoms): 6 s (4×4×4 k-mesh) and 6 s (6×6×6 k-mesh) on 4 vCPUs (AMD EPYC).", "r²SCAN single point with band energies, 2 runs (9 atoms, 4×4×4 k-mesh): 6 s (bands at 6 k-points) and 8 s (bands at 20 k-points) on 4 vCPUs (AMD EPYC).", "r²SCAN+SOC single point with band energies, 2 runs (9 atoms, 4×4×4 k-mesh): 8 s (bands at 16 k-points) and 19 s (bands at 88 k-points) on 16 vCPUs (AMD EPYC).", "r²SCAN+SOC single point with band energies (9 atoms, 4×4×4 k-mesh, bands at 8 k-points): 16 s on 4 vCPUs (AMD EPYC).", "BoltzTraP2, band interpolation and Boltzmann transport (9 atoms, 6 bands, 72 irreducible k-points): 3 s on 4 vCPUs (Intel Xeon).", "BoltzTraP2, band interpolation and search for valleys (9 atoms, 6 bands, 72 irreducible k-points): 2 s on 4 vCPUs (Intel Xeon).", "Together these used 10 vCPU-minutes."]}}